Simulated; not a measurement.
{"formula": "Na2TlYCl6", "space_group": "R-3", "property": "relaxed structure and formation energy", "method": {"name": "r²SCAN+rVV10", "program": "our DFT code"}, "notes": ["A learned potential took the relaxation's first steps, and DFT finished it. No distortion of lower symmetry was looked for, except any that an order of spins or orbitals brings, so the crystal may be unstable against one.", "The values with spin–orbit coupling rest on a further run, with no atom moved. All the others leave it out. In our tests on six compounds, our DFT code and VASP differed by 0.01 eV per atom on average in the coupling's effect on the formation energy.", "The hull is built from a list of measured and predicted phases of these elements, in the same method. Most of those were relaxed by a learned potential and then loosely by DFT, which in a few left the potential's cell as it was.", "In our tests the cohesive energies of 22 transition metals missed by 0.4 eV per atom on average, and a compound carries its elements' errors in proportion.", "Without spin–orbit coupling, which lowers free atoms of Tl, Pb, Bi and Po, the cohesive energy is too high.", "The formation energy is relative to bcc Na, hcp Tl, hcp Y (ferromagnetic in r²SCAN+rVV10, unlike the real metal; the moments lower that metal by about 40 meV per Y atom) and Cl₂ molecules.", "Our list of phases has no other structure of this formula, so none was compared.", "The gap of a halide in r²SCAN+rVV10 is typically 25 to 35% too narrow, by our tests.", "With spin–orbit coupling a gap in r²SCAN+rVV10 is usually too narrow, so it needn't be nearer the real one than the gap without."], "structure": {"cell": {"a": 7.261, "c": 19.164}, "sites": [["Na", "6c", 0, 0, 0.3093], ["Tl", "3a", 0, 0, 0], ["Y", "3b", 0, 0, 0.5], ["Cl", "18f", 0.0236, 0.2995, 0.4164]], "relaxed_in": "r²SCAN+rVV10", "before_relaxation": {"source": "a calculated one, made by putting other elements into a structure from the Materials Project or the Crystallography Open Database and relaxing it with the learned potential PET-OMat", "space_group": "R-3", "cell": {"a": 7.417, "c": 19.54}, "sites": [["Na", "6c", 0, 0, 0.3073], ["Tl", "3a", 0, 0, 0], ["Y", "3b", 0, 0, 0.5], ["Cl", "18f", 0.0216, 0.2933, 0.4169]]}}, "values": {"formation_energy_eV_per_atom": -2.153, "energy_above_hull_meV_per_atom": 54, "cohesive_energy_eV_per_atom": 3.84, "band_gap_eV": 4.77, "gap_is_direct": false, "least_direct_gap_eV": 4.84, "density_g_per_cm3": 3.14, "volume_Å3_per_atom": 29.17, "magnetic_order": "none", "formation_energy_with_spin_orbit_eV_per_atom": -2.134, "band_gap_with_spin_orbit_eV": 4.45, "least_direct_gap_with_spin_orbit_eV": 4.45, "dimensions_of_bonding": 3, "is_polar": false, "nearest_neighbours_Å": {"Y–Cl": 2.64, "Na–Cl": 2.73, "Tl–Cl": 3.15}, "neighbours": {"Na": "6 Cl (3 at 2.73 and 3 at 2.93 Å) [NaCl₆ octahedron, angles 76 to 104°]", "Tl": "6 Cl at 3.15 Å [TlCl₆ octahedron, angles 83 to 97°]", "Y": "6 Cl at 2.64 Å [YCl₆ octahedron, angles 87 to 93°]", "Cl": "1 Y at 2.64 Å, 2 Na at 2.73 and 2.93 Å and 1 Tl at 3.15 Å"}, "shortest_distances_of_other_pairs_Å": {"Na–Y": 3.65}, "lowest_mixture_of_other_formulas": [{"formula": "NaCl", "space_group": "Fm-3m", "share_of_atoms": 0.4, "formation_energy_eV_per_atom": -2.147, "structure_is_from": "the Materials Project"}, {"formula": "TlY2Cl7", "space_group": "P2_1/c", "share_of_atoms": 0.333, "formation_energy_eV_per_atom": -2.433, "structure_is_by_analogy": true}, {"formula": "Tl2YCl5", "space_group": "Pnma", "share_of_atoms": 0.267, "formation_energy_eV_per_atom": -2.012, "structure_is_from": "Alexandria"}], "energy_above_that_mixture_meV_per_atom": 54}, "notes_on_the_results": {"notes": ["Through its 6 Cl, Na shares a face with 1 Y, edges with 3 Na and 3 Tl, and corners with 3 Y. Through its 6 Cl, Tl shares edges with 6 Na, and corners with 6 Y. Through its 6 Cl, Y shares faces with 2 Na, and corners with 6 Na and 6 Tl.", "No moments survive from a start with parallel spins.", "The band gap is indirect, from the zone-boundary point k = (0, 0, 1.5) to the zone-boundary point k = (0.5, 0, 0.5). The least direct gap lies at the zone-boundary point k = (0, 0, 1.5). Here k is in the reciprocal axes of the conventional cell."], "on_the_method": {"known_error": "On compounds with a large volume per atom in our tests, it missed measured formation enthalpies by 0.06 eV per atom and volumes by 1.7% on average. Its competing phases and elements may have used any of our builds. Put on one zero, their energies agreed within 0.13 meV per atom in nine of ten, but about one magnetic run in fifty ended in another state."}}, "run_times": {"relaxation_and_ground_state": ["The learned potential PET-MAD, first guess at the structure, which DFT may not use (10 atoms): 16 s on 4 vCPUs (AMD EPYC).", "Our DFT code, r²SCAN+rVV10 single point, 2 runs (10 atoms): 5 s (25 k-points) and 11 s (3×3×3 k-mesh, spin-polarised) on 4 vCPUs (Intel Xeon).", "Our DFT code, r²SCAN+rVV10 relaxation (10 atoms, 3×3×3 k-mesh, 7 steps): 16 s on 4 vCPUs (Intel Xeon).", "Our DFT code, r²SCAN+rVV10 relaxation (10 atoms, 5×5×5 k-mesh, 2 steps): 4 s on 16 vCPUs (AMD EPYC).", "Our DFT code, r²SCAN+rVV10 single point with band energies (10 atoms, 50 k-points, bands at 42 k-points): 5 s on 16 vCPUs (AMD EPYC).", "Our DFT code, r²SCAN+rVV10 single point with band energies (10 atoms, 50 k-points, bands at 11 k-points): 9 s on 4 vCPUs (Intel Xeon).", "Our DFT code, r²SCAN+rVV10+SOC single point with band energies, 2 runs (10 atoms, 25 k-points): 4 s (bands at 9 k-points) and 6 s (with a search for the band edges over many further k-points) on 16 vCPUs (AMD EPYC).", "Together these used 8.9 vCPU-minutes."]}}